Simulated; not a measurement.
{"formula": "C16H20Mo6N6O22Zn", "space_group": "P-1", "property": "magnetic ground state among collinear orders", "method": {"name": "r²SCAN+rVV10", "program": "dft", "known_error": "On insulators without a U in our tests, it told rightly whether a magnet has a net moment or is an antiferromagnet in 124 of 135, missed measured ordered moments by 0.4 μB on average, and gave an order to 9 of 22 that really have none. Its competing phases and elements may have used any of our builds. Put on one zero, their energies agreed within 0.13 meV per atom in nine of ten, but about one magnetic run in fifty ended in another state."}, "notes": ["The gap in r²SCAN+rVV10 is typically 20 to 30% too narrow, by our tests."], "structure": {"cell": {"a": 7.606, "b": 9.981, "c": 10.202, "alpha": 106.76, "beta": 92.32, "gamma": 99.19}, "sites": [["Zn", "1a", 0, 0, 0], ["Mo", "2i", 0.0065, 0.9044, 0.6189], ["Mo", "2i", 0.3044, 0.1958, 0.6414], ["Mo", "2i", 0.4913, 0.0727, 0.3574], ["C", "2i", 0.1618, 0.7152, 0.8838], ["C", "2i", 0.1693, 0.6079, 0.3], ["C", "2i", 0.1862, 0.6398, 0.0665], ["C", "2i", 0.2155, 0.5393, 0.3918], ["C", "2i", 0.2212, 0.6096, 0.929], ["C", "2i", 0.2253, 0.5693, 0.1672], ["C", "2i", 0.3248, 0.4596, 0.1319], ["C", "2i", 0.3704, 0.3968, 0.2286], ["O", "2i", -0.0015, 0.7278, 0.5933], ["O", "2i", 0.0133, 0.0267, 0.2057], ["O", "2i", 0.0475, 0.1272, 0.5944], ["O", "2i", 0.2535, 0.96, 0.6197], ["O", "2i", 0.2586, 0.088, 0.4102], ["O", "2i", 0.2648, 0.1055, 0.0171], ["O", "2i", 0.3153, 0.2382, 0.8181], ["O", "2i", 0.3346, 0.3556, 0.6055], ["O", "2i", 0.4253, 0.7531, 0.6263], ["O", "2i", 0.4498, 0.993, 0.1836], ["O", "2i", 0.4814, 0.8736, 0.4046], ["N", "2i", 0.094, 0.8043, 0.9853], ["N", "2i", 0.1082, 0.7565, 0.0943], ["N", "2i", 0.316, 0.4381, 0.355], ["H", "2i", 0.0713, 0.8143, 0.185], ["H", "2i", 0.091, 0.691, 0.3338], ["H", "2i", 0.1637, 0.7301, 0.7833], ["H", "2i", 0.1761, 0.5636, 0.4952], ["H", "2i", 0.2779, 0.5215, 0.8692], ["H", "2i", 0.3048, 0.1364, 0.9389], ["H", "2i", 0.3489, 0.3906, 0.4273], ["H", "2i", 0.3519, 0.0561, 0.0466], ["H", "2i", 0.3663, 0.4218, 0.0295], ["H", "2i", 0.4501, 0.3143, 0.2097]], "relaxed_in": "r²SCAN+rVV10", "starting_structure": "a measured one from the Crystallography Open Database"}, "values": {"magnetic_order": "none", "kind_of_order_is_decided_in_this_method": true, "net_moment_μB_per_formula_unit": 0.0}, "ground_state": {"method": "r²SCAN+rVV10", "program": "dft", "energy_above_hull_meV_per_atom": 155}, "notes_on_the_results": {"notes": ["No moments survive from a start with parallel spins."]}}